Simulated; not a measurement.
{"material": "amorphous Zn₄₁Sn₃₂Ga₂₇ oxide", "nominal_atomic_percent": {"Ga": 11.0, "O": 59.27, "Sn": 13.03, "Zn": 16.7}, "how_its_cells_were_made": "The learned potential PET-MAD-S 1.6 cooled 6 melts of about 100 atoms (starting temperature 3200 to 3700 K) at 70 to 80 K/ps, with its pressure corrected to DFT's, to 45% of their starting temperature, and then to 300 K in a few ps. VASP, in r²SCAN+rVV10 without spin, then relaxed each glass's atoms and volume at 0 K. Springs kept the hot anions from pairing. So fast a quench leaves more disorder than a real glass has, and the composition may really crystallise or unmix.", "cell": "Number 2 of 6. One cell's values scatter about the glass's.", "atoms_in_the_cell": {"Ga": 10, "O": 58, "Sn": 13, "Zn": 17}, "structure": {"method": "A learned potential's quench, last relaxed in r²SCAN+rVV10 by our DFT code.", "cubic_cell_side_angstrom": 10.71, "positions_angstrom": {"Ga": [[3.22, 7.79, 2.94], [2.06, 6.53, 9.49], [10.7, 4.39, 0.78], [10.35, 6.44, 7.4], [2.94, 1.75, 9.83], [3.95, 1.18, 7.27], [5.78, 2.75, 9.5], [0.73, 1.07, 7.65], [8.6, 2.31, 0.88], [0.51, 1.11, 0.46]], "O": [[6.74, 2.29, 0.3], [2.95, 2.82, 8.1], [9.72, 5.94, 0.26], [1.84, 8.26, 9.86], [7.24, 6.56, 10.55], [8.83, 8.63, 0.14], [6.37, 4.45, 9.01], [1.61, 7.01, 3.45], [5.8, 9.77, 4.22], [1.28, 5.84, 7.98], [5.55, 4.81, 1.38], [2.32, 0.29, 6.91], [3.2, 9.26, 4.46], [3.81, 9.2, 1.81], [7.45, 10.09, 8.55], [8.42, 1.7, 7.64], [7.96, 2.77, 2.55], [0.5, 9.95, 0.81], [9.25, 0.75, 0.25], [9.33, 8.12, 3.01], [1.72, 1.09, 3.81], [1.04, 1.79, 9.47], [1.68, 4.08, 5.08], [4.17, 3.03, 10.46], [8.37, 10.63, 2.99], [10.67, 4.96, 2.61], [10.46, 10.36, 8.39], [6.95, 1.65, 5.29], [3.9, 0.39, 9.06], [9.18, 3.55, 10.35], [2.84, 3.93, 2.23], [6.77, 7.47, 5.03], [9.35, 4.93, 8.03], [9.53, 3.0, 4.77], [1.62, 4.85, 10.52], [4.34, 7.67, 7.24], [5.57, 8.34, 9.76], [8.15, 9.78, 5.78], [4.09, 2.22, 5.69], [7.86, 5.66, 2.84], [10.7, 0.67, 5.84], [5.13, 10.18, 6.77], [0.32, 2.91, 7.19], [4.42, 6.94, 4.06], [7.09, 6.78, 7.87], [3.55, 6.71, 1.34], [5.75, 1.97, 7.79], [5.72, 4.04, 3.91], [0.53, 8.71, 5.64], [9.76, 6.26, 5.67], [4.72, 1.6, 2.52], [4.71, 4.81, 6.6], [2.43, 0.99, 0.78], [6.74, 8.05, 2.14], [10.69, 2.6, 1.45], [9.55, 7.85, 8.3], [7.48, 4.33, 6.17], [3.81, 5.83, 9.47]], "Sn": [[7.57, 8.23, 9.26], [9.12, 3.31, 6.74], [8.2, 5.1, 9.64], [3.71, 4.85, 0.6], [7.6, 8.99, 3.88], [5.98, 3.04, 2.16], [4.89, 8.43, 5.44], [5.8, 3.27, 5.74], [1.74, 5.06, 3.42], [6.97, 0.37, 6.83], [8.43, 7.02, 1.49], [5.23, 6.02, 8.08], [1.62, 10.31, 5.15]], "Zn": [[0.68, 2.35, 4.9], [3.02, 3.79, 6.4], [9.0, 4.34, 3.5], [4.61, 10.52, 2.99], [9.43, 9.91, 1.59], [4.5, 9.34, 8.54], [9.81, 9.5, 6.73], [10.59, 7.45, 4.34], [1.29, 3.84, 8.63], [8.45, 1.45, 4.07], [5.18, 7.93, 0.9], [5.98, 5.97, 3.36], [7.83, 6.27, 6.04], [2.79, 1.93, 2.47], [2.4, 9.6, 0.56], [10.68, 8.88, 9.75], [8.89, 0.57, 9.14]]}}, "density": {"method": "The volume that VASP's r²SCAN+rVV10 gave after the learned potential's quench.", "known_error": "It was 4% from the measured density (root mean square) in 45 oxide glasses and dense films.", "g_per_cm3": 5.78}, "thermal_conductivity": {"method": "Calculated by the harmonic theory of Allen and Feldman, in r²SCAN+rVV10 without spin, by our plane-wave PAW DFT code. That relaxed the cell's atoms again at its volume, to 0.003 eV/Å, and found its force constants by perturbation theory, at 500 eV and Γ. They were interpolated to 4×4×4 wavevectors, with the long-ranged forces of the Born charges. A mode's diffusivity sums its couplings to the others by the heat flux, and we gave that sum's delta function a Gaussian's standard deviation of 1 meV, which is four spacings of the lower half of the modes. The modes have Bose–Einstein statistics, and the structure is frozen at every temperature. Anharmonicity, the long free paths of sound waves, any electrons' heat and a film's interfaces are left out.", "known_error": "It usually reads low, and it failed its check on films. For about 55 bulk oxide glasses at room temperature, it gave a median 0.8 of the measured value, and 0.65 to 1.1 for eight in ten. About a quarter of those were measured as diffusivities, which we multiplied by our own heat capacities. For 19 oxide and nitride films the median was 0.8 too, but that range was 0.5 to 1.6, and it predicted the changes between one laboratory's films no better than assuming none. In–Zn and In–Ga–Zn oxides read 0.45 to 0.75, and no oxide of Hf or Zr could be checked. Other temperatures are nearly unchecked, and the cold values can be much lower still, as Si₃N₄'s was at 100 K.", "at_300_k_w_per_m_k": 0.756, "along_x_y_and_z_at_300_k_w_per_m_k": [0.748, 0.772, 0.748], "by_temperature_w_per_m_k": {"100 K": 0.421, "150 K": 0.556, "200 K": 0.647, "250 K": 0.711, "300 K": 0.756, "400 K": 0.811, "500 K": 0.842, "600 K": 0.86}}, "dielectric_response": {"method": "Perturbation theory in r²SCAN+rVV10 by our DFT code, on a shifted 2×2×2 mesh, with the ions' part from the harmonic modes at Γ. One soft mode can dominate that part in a cell.", "known_error": "These weren't themselves checked against measurements. In 356 oxide cells both constants were a median 2% above those of a method in VASP, whose static constant erred by about 25% against measured oxides. That one was 1.6 to 1.8 times too high for five of nine films with much La or Zr, and only 0.4 to 0.6 of the four highest measured constants, those of Nb₂O₅, SrTa₂O₆, LaLuO₃ and a bismuth borate.", "electronic_dielectric_constant": 3.97, "static_dielectric_constant": 13.6, "mean_born_charges_e": {"Ga": 2.94, "O": -2.02, "Sn": 3.89, "Zn": 2.18}}, "run_times": ["r²SCAN+rVV10 relaxation, perturbation theory with a field and Allen–Feldman sums in our DFT code (98 atoms): 649 s on 16 vCPUs (AMD EPYC)."]}